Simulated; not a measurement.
{"formula": "Li3Sr2YbBiSb2", "space_group": "Amm2", "property": "electric field gradients and quadrupole couplings", "method": {"name": "r²SCAN+rVV10", "program": "dft", "known_error": "In our tests on 74 crystals, 83 quadrupole couplings of various elements lay typically 10% from the measured ones, and within 25% four times in five, though small ones can be far off."}, "notes": ["The gradients are for atoms at rest. Vzz is the tensor's principal value of largest size. A coupling is the size of eQVzz/h, for the isotope's tabulated quadrupole moment Q (Stone, IAEA, INDC(NDS)-0833, 2021, and for Bi arXiv:2503.19488). A site's number counts its element's sites in the structure's order. The gradients are calculated with harder PAW data than usual, which can change the gradients at elements other than Bi by about a tenth.", "Spin–orbit coupling is left out, which can move the gradients at and beside Yb, Bi and Sb. In our tests it moved some heavy elements' by next to nothing, and Bi's in Bi₂Se₃ by over half.", "The remaining notes are on the crystal's structure and ground state.", "r²SCAN binds trivalent Yb too weakly, by about 0.6 eV for each Yb atom beyond its usual error, and divalent YbCl₂ by 0.4, in our tests against measurement.", "r²SCAN puts ytterbium's filled 4f states too high, so the real gap may be much wider than r²SCAN's."], "caution": "Some of these results are doubtful; see the notes after them.", "structure": {"cell": {"a": 4.684, "b": 13.276, "c": 7.831}, "sites": [["Li", "2a", 0, 0, 0], ["Li", "4d", 0, 0.1177, 0.3652], ["Sr", "4e", 0.5, 0.2155, 0.024], ["Yb", "2b", 0.5, 0, 0.6635], ["Bi", "2b", 0.5, 0, 0.2535], ["Sb", "4d", 0, 0.1591, 0.7387]], "relaxed_in": "r²SCAN+rVV10", "starting_structure": "a calculated one from the Open Quantum Materials Database"}, "values": {"sites": {"Li1": {"Vzz_1e21_V_per_m2": -0.048, "asymmetry": 0.63, "isotope": "7Li", "quadrupole_coupling_size_MHz": 0.046, "highest_NQR_line_MHz": 0.025}, "Li2": {"Vzz_1e21_V_per_m2": -0.018, "asymmetry": 0.43, "isotope": "7Li", "quadrupole_coupling_size_MHz": 0.017, "highest_NQR_line_MHz": 0.009}, "Sr": {"Vzz_1e21_V_per_m2": 5.25, "asymmetry": 0.12, "isotope": "87Sr", "quadrupole_coupling_size_MHz": 38.7, "highest_NQR_line_MHz": 6.45}, "Yb": {"Vzz_1e21_V_per_m2": null}, "Bi": {"Vzz_1e21_V_per_m2": -4.31, "asymmetry": 0.9, "Vzz_axis": "along a", "isotope": "209Bi", "quadrupole_coupling_size_MHz": 44.0, "highest_NQR_line_MHz": 6.82}, "Sb": {"Vzz_1e21_V_per_m2": -4.89, "asymmetry": 0.23, "isotope": "121Sb", "quadrupole_coupling_size_MHz": 64.2, "highest_NQR_line_MHz": 19.1}}}, "ground_state": {"method": "r²SCAN+rVV10", "program": "dft", "energy_above_hull_meV_per_atom": 27, "magnetic_order": "none"}, "notes_on_the_results": {"notes": ["In 10²¹ V/m², Vzz comes out as +12.1 (asymmetry 0.09) at Yb. That isn't given as a value, since the f shell may be partly filled, and this calculation can't be relied on for which of its orbitals are filled.", "By Löwdin's projections, Bi's p orbital along the axis of Vzz holds 1.51 electrons, and the two across it 1.41 each on average. These counts move charge from anions to cations, so they compare only between sites with like neighbours, and to about 0.03 electron. In our tests an imbalance of under 0.2 electron followed the gradient poorly.", "Where the asymmetry is near 1, Vzz's sign and axis say little.", "The remaining notes are on the crystal's structure and ground state.", "Spin–orbit coupling takes the ground state's density of states at the Fermi level from 0.00 to 0.29 per eV per atom."]}, "run_times": {"this_property": ["r²SCAN+rVV10 single point with electric field gradients, 2 runs (9 atoms, 800 eV cutoff): 88 s (768 k-points) and 3.6 min (1,664 k-points) on 16 vCPUs (Intel Xeon).", "r²SCAN+rVV10 single point (9 atoms, 360 k-points): 29 s on 16 vCPUs (Intel Xeon).", "Together these used 90 vCPU-minutes."]}}